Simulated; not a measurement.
{"formula": "HIO3", "space_group": "P2_12_12_1", "property": "surface energy and band edges", "of": {"face": "(1 0 1)", "termination": "O, with O at 0.47 Å beneath it as cut"}, "method": {"name": "r²SCAN+rVV10 on a slab, with HSE06 for the band edges that are marked so", "program": "dft", "known_error": "In our tests on ten faces, ionisation energies were on average 0.4 eV off in HSE06 and 0.8 in r²SCAN, and up to 1.1 and 1.7 too low (MgO), and seven faces' affinities 0.3 and 0.4 eV off on average, and up to 0.9 and 1.2; the surface energy is untested."}, "notes": ["Layers, chains or molecules can stay where the learned potential left them, with forces under the limit, so the outer atoms' moves are unsure.", "The cut isn't flat, but goes round some atoms.", "The cut breaks no bond between nearest neighbours.", "The slab is bare and stoichiometric. A learned potential (PET-OMat) chose its cut and starting positions, from which r²SCAN+rVV10 relaxed it, with its middle held. A reconstruction may have been missed.", "The remaining notes are on the crystal's structure and ground state.", "The gap in r²SCAN+rVV10 is typically 20 to 30% too narrow, by our tests.", "With spin–orbit coupling a gap in r²SCAN+rVV10 is usually too narrow, so it needn't be nearer the real one than the gap without."], "values": {"surface_energy_J_per_m2": 0.34, "ionisation_energy_eV": 7.58, "electron_affinity_eV": 3.99, "ionisation_energy_hse06_eV": 8.19, "electron_affinity_hse06_eV": 3.73, "gap_at_face_eV": 3.59, "tensile_surface_stress_averaged_over_directions_N_per_m": 0.0, "outer_atoms_move_out_from_slab_middle_A": {"O": 0.0}}, "structure": {"cell": {"a": 5.449, "b": 5.782, "c": 7.587}, "sites": [["H", "4a", 0.2411, 0.1755, 0.3678], ["I", "4a", 0.2102, 0.5916, 0.338], ["O", "4a", 0.0724, 0.9748, 0.2566], ["O", "4a", 0.1, 0.6657, 0.5538], ["O", "4a", 0.16, 0.6968, 0.9203]], "relaxed_in": "r²SCAN+rVV10", "starting_structure": "a measured one, of the deuterated compound, from the Crystallography Open Database", "slab": {"atoms": 100, "thickness_A": 22.1, "surface_cell": {"a": 5.78, "b": 9.34, "gamma": 90.0}}}, "ground_state": {"method": "r²SCAN+rVV10", "program": "dft", "energy_above_hull_meV_per_atom": 0, "magnetic_order": "none"}, "notes_on_the_results": {"notes": ["The values leave out spin–orbit coupling, which takes the crystal's gap from 3.59 to 3.40 eV, and can move both band edges.", "The remaining notes are on the crystal's structure and ground state.", "Its volume ends 5% smaller than in the measured structure from which it began. The calculation leaves out thermal and zero-point expansion."]}, "run_times": {"this_property": ["The learned potential PET-OMat, first guess at the structure, which DFT may not use (20 atoms): 11 s on 4 vCPUs (AMD EPYC).", "The learned potential PET-OMat, screening and relaxations of candidate slabs, 3 runs (at most 128 atoms): from 2.3 min (1 face) to 12 min (13 faces) on 16 vCPUs (AMD EPYC), summing to 17 min.", "r²SCAN+rVV10 relaxation in a fixed cell, 8 runs (cell with vacuum): from 16 s (40 atoms, 9 k-points, 8 steps) to 70 s (60 atoms, 9 k-points, 5 steps) on 16 vCPUs, summing to 5.7 min.", "r²SCAN+rVV10 single point, 11 runs (cell with vacuum): from 8 s (40 atoms, 9 k-points) to 45 s (60 atoms, 16 k-points) on 16 vCPUs, summing to 4.5 min.", "r²SCAN+rVV10 single point, 4 runs: from 18 s (20 atoms, 60 k-points) to 47 s (40 atoms, 6 k-points, cell with vacuum) on 4 vCPUs (Intel Xeon), summing to 2.0 min.", "r²SCAN+rVV10 single point with band energies, 4 runs (cell with vacuum): from 46 s (60 atoms, 16 k-points, bands at 28 k-points) to 2.1 min (100 atoms, 12 k-points, bands at 18 k-points) on 16 vCPUs, summing to 5.3 min.", "r²SCAN+rVV10 single point with band energies, 2 runs (20 atoms, bands at 1 k-point): 11 s (24 k-points) and 14 s (36 k-points) on 4 vCPUs (Intel Xeon).", "HSE06 single point with band energies (20 atoms, 24 k-points, bands at 2 k-points): 23 s on 16 vCPUs (Intel Xeon).", "HSE06 single point, 4 runs (cell with vacuum): from 67 s (40 atoms, 9 k-points) to 3.3 min (60 atoms, 6 k-points) on 16 vCPUs (Intel Xeon), summing to 6.9 min.", "Together these used 11 vCPU-hours.", "These runs were for 4 cuts of its faces together."]}}